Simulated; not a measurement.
{"material": "amorphous SiO₂/largely crystalline HfO₂ with an oxide layer of 75% Sc and 25% Mg", "family": "dipole layers between amorphous silica and largely crystalline hafnia", "design": {"dopant": "Mg", "codopant": "Sc", "share": 75}, "added_cations_1e14_per_cm2": {"Mg": 1.81, "Sc": 5.44}, "method": "Learned potentials made this structure. NEP89 quenched the two films, and PET-MAD relaxed them, and then, with every mass set to 25 u, melted the middle of the stack at 5000 K, held it at 3200 K for 4.5 ps, cooled it to 1400 K in 9 ps and then to 100 K, and relaxed it. r²SCAN at 500 eV (PAW, Γ point, dipole correction) then relaxed it for up to 12 steps, towards 0.12 eV/Å. Atoms tagged 0 stayed where the potentials put them, and those tagged 2 moved as one body. The undoped stacks' and crystalline oxides' values were calculated beforehand in the DFT code, with the same PAW files. A threshold shift is the vacuum step of a blank, which is the same stack with a layer of HfO₂, less this stack's.", "check_against_measurements": "This method missed its check: for six elements, differences between mean shifts were 0.32 V off, where 0.25 was allowed and predicting no change gives 0.44. That supports a large change's direction, and not its size. The other quantities are unchecked. Measured with Sc alone, in other stacks: −0.05 V for a whole film of its oxide, with fixed charge taken out (Adachi et al., ECS Transactions 11(4), 157, 2007).", "limits": "There is no silicon channel, gate metal or fixed charge, and the layer was put at the interface by hand. The potentials have no explicit long-range electrostatics. PET-MAD's energies favour large dipoles more than r²SCAN's do, so it probably exaggerates differences between layers. The slab's free faces can set its gap. The melt's height is fixed by an assumed volume for each oxide, which the added thickness mostly repeats.", "note": "This is one small glass. Its step scatters from glass to glass by 0.6 to 1.2 V, depending on the layer, so only the mean of many is a prediction. A state's shares are as the DFT code divides it among the atoms, and another division would give other shares.", "zero_of_the_shifts": "The blank only adds HfO₂ to HfO₂, which should shift nothing, yet its vacuum step lies 0.26 ± 0.05 V from that of the stack with no layer, for an unknown cause. So the zero of these shifts is unsure by about that much, and those from the blank were mostly more negative than the measured ones. This layer's mean shift is negative from the blank and positive from the stack with no layer, so the calculation doesn't show which way it moves a threshold.", "threshold_shift_of_all_cells_V": {"mean": -0.183, "standard_error": 0.07, "cells": 128, "mean_from_the_stack_with_no_layer": 0.082}, "r2SCAN": {"vacuum_step_hafnia_less_silica_eV": -0.755, "slab_gap_eV": 4.441, "highest_filled_state_shares": {"O": 0.94, "Si": 0.01, "Hf": 0.02, "Sc": 0.03, "Mg": 0.0}, "lowest_empty_state_shares": {"O": 0.4, "Si": 0.0, "Hf": 0.59, "Sc": 0.01, "Mg": 0.0}, "threshold_shift_V": -0.61, "largest_force_left_eV_per_angstrom": 0.465, "dopants": {"Mg": {"effective_coordination_number": 4.51, "oxygen_bond_angstrom": 2.048, "share_of_its_oxygens_on_Si": 0.7, "share_of_its_oxygens_on_Hf": 0.2}, "Sc": {"effective_coordination_number": 4.81, "oxygen_bond_angstrom": 2.083, "share_of_its_oxygens_on_Si": 0.5, "share_of_its_oxygens_on_Hf": 0.54}}, "Si_O_Si_bridges": 43, "oxygens_on_one_Si": 11, "O_O_bonds": 0}, "structure_from_the_learned_potentials": {"cell_angstrom": [10.5, 10.5, 29.0], "elements": "O O O O O Si Si O Si Si Si Si O O O O O O Si O O O Si O Si Si O Si Si O O O O O O Si O O O O Si O O O O Si Si Si O O O Si Si Si O O O O O O O Si O O O Si O O Si Si O O Hf O O O Hf Hf O O O O Hf O O Hf O O Hf O Hf O O O Hf O O O O O Hf Hf O O O O O O O Hf O O O O O O O Hf Hf Hf Hf O O O O O Hf O O Hf Hf O O Hf Hf O O Hf Hf O Hf Hf O O Sc O Sc O Mg O O Sc Sc Sc O O O O Sc O O Mg O", "tags": "0001110111010010110000111011001110100011000101001010110000100111100011111221121121211121112222111222211222222112111211222111222222121121121112211111111111111111111", "positions_angstrom": [[0.65, 7.372, 8.896], [7.923, 1.244, 9.124], [8.606, 9.774, 6.112], [2.845, 3.387, 13.335], [7.567, 1.396, 12.603], [7.691, 6.794, 10.335], [7.054, 9.508, 6.554], [6.314, 7.289, 11.069], [8.442, 2.69, 9.446], [5.324, 6.388, 12.015], [3.577, 5.791, 7.486], [6.69, 8.322, 15.34], [9.646, 9.429, 8.419], [1.666, 3.479, 5.56], [8.92, 7.829, 10.379], [0.365, 2.667, 7.658], [0.254, 3.78, 13.127], [2.385, 7.024, 11.113], [6.63, 6.561, 7.29], [2.725, 1.775, 7.181], [2.504, 6.864, 6.887], [7.392, 6.573, 8.734], [4.2, 2.534, 13.568], [0.713, 1.116, 11.957], [7.877, 5.219, 12.886], [6.426, 0.661, 8.862], [5.858, 0.83, 10.39], [9.484, 7.536, 14.478], [10.016, 9.482, 6.851], [9.395, 3.806, 5.787], [9.914, 2.14, 10.087], [8.231, 5.582, 11.324], [4.22, 7.137, 12.943], [0.58, 0.2, 6.668], [7.378, 3.1, 10.634], [1.262, 1.297, 7.671], [8.175, 3.65, 8.1], [7.003, 2.709, 5.86], [8.134, 3.766, 13.512], [4.466, 5.43, 11.017], [0.353, 3.848, 6.511], [1.536, 0.612, 9.099], [5.041, 6.431, 7.578], [6.268, 5.553, 13.04], [3.737, 4.37, 6.741], [2.576, 7.254, 12.727], [5.783, 1.675, 6.17], [3.136, 2.977, 6.176], [8.646, 6.181, 13.989], [4.432, 2.27, 5.443], [6.661, 6.756, 15.85], [7.929, 3.869, 6.513], [2.923, 5.595, 10.506], [0.452, 0.816, 10.393], [6.676, 9.743, 8.127], [6.801, 7.912, 6.384], [5.627, 1.62, 7.804], [6.175, 0.134, 5.728], [4.98, 3.383, 14.732], [0.434, 5.36, 7.128], [0.163, 8.031, 6.434], [10.162, 8.493, 9.618], [0.182, 9.655, 10.66], [8.335, 8.611, 15.052], [5.868, 8.866, 14.109], [0.928, 6.899, 7.34], [2.892, 5.455, 8.918], [7.207, 5.324, 6.403], [6.515, 1.921, 11.499], [1.679, 4.336, 12.751], [1.963, 4.47, 11.147], [2.336, 8.781, 13.196], [10.49, 2.703, 17.976], [1.605, 0.156, 21.544], [10.349, 8.262, 23.555], [6.878, 6.527, 19.895], [6.972, 7.735, 18.124], [3.352, 1.573, 22.028], [3.543, 8.857, 15.999], [10.372, 1.333, 19.874], [6.853, 0.203, 23.499], [3.352, 1.255, 19.941], [10.35, 6.822, 22.031], [3.639, 9.34, 18.992], [6.632, 4.056, 19.468], [8.504, 4.943, 19.506], [5.1, 7.936, 21.741], [1.709, 1.398, 17.957], [1.635, 10.408, 19.344], [10.234, 6.865, 15.796], [5.101, 9.409, 23.13], [8.612, 5.408, 21.545], [3.351, 0.204, 23.501], [8.598, 7.934, 21.743], [3.35, 2.61, 18.358], [5.0, 1.436, 17.946], [9.405, 0.917, 17.6], [6.847, 8.262, 23.557], [5.101, 2.688, 21.738], [6.853, 5.452, 23.5], [5.101, 4.159, 23.128], [1.663, 5.214, 19.467], [10.375, 6.561, 19.908], [10.354, 5.453, 23.505], [3.351, 5.454, 23.502], [3.352, 8.264, 23.555], [8.612, 0.156, 21.545], [1.604, 5.406, 21.546], [10.353, 0.202, 23.502], [10.356, 7.816, 18.314], [10.457, 4.052, 19.535], [8.602, 2.685, 21.742], [10.271, 4.047, 16.295], [8.737, 8.918, 17.851], [1.886, 5.895, 13.43], [1.601, 7.934, 21.744], [6.976, 4.148, 16.194], [3.213, 7.818, 17.548], [3.35, 6.824, 22.03], [6.849, 6.823, 22.031], [1.602, 9.409, 23.13], [3.265, 6.561, 19.861], [8.554, 3.37, 18.156], [1.433, 8.98, 17.846], [5.106, 0.16, 21.544], [10.353, 3.012, 23.552], [8.602, 9.408, 23.13], [6.85, 3.013, 23.554], [1.604, 2.685, 21.741], [1.604, 4.158, 23.13], [8.734, 0.004, 19.35], [3.354, 3.012, 23.554], [6.753, 9.257, 19.434], [5.017, 5.334, 19.434], [6.85, 1.575, 22.029], [4.832, 4.016, 17.653], [8.572, 6.249, 17.915], [8.605, 4.158, 23.129], [5.194, 0.054, 19.433], [7.012, 1.299, 19.679], [6.653, 2.741, 17.726], [10.353, 1.572, 22.028], [5.102, 5.409, 21.544], [3.371, 4.001, 19.801], [8.659, 5.197, 16.079], [10.284, 8.204, 13.335], [1.406, 5.374, 16.111], [10.381, 9.281, 19.761], [0.585, 9.872, 12.971], [6.42, 9.146, 16.711], [9.792, 0.744, 14.379], [4.013, 9.544, 14.257], [8.625, 0.176, 15.904], [9.57, 2.148, 12.999], [3.945, 1.0, 13.959], [1.862, 3.93, 17.708], [1.448, 6.477, 17.824], [5.09, 6.82, 17.989], [5.13, 5.162, 15.91], [5.233, 2.588, 12.264], [7.221, 1.534, 16.098], [6.849, 2.717, 14.577], [3.308, 6.007, 16.085]]}, "structure_after_r2SCAN": {"cell_angstrom": [10.5, 10.5, 29.0], "elements": "O O O O O Si Si O Si Si Si Si O O O O O O Si O O O Si O Si Si O Si Si O O O O O O Si O O O O Si O O O O Si Si Si O O O Si Si Si O O O O O O O Si O O O Si O O Si Si O O Hf O O O Hf Hf O O O O Hf O O Hf O O Hf O Hf O O O Hf O O O O O Hf Hf O O O O O O O Hf O O O O O O O Hf Hf Hf Hf O O O O O Hf O O Hf Hf O O Hf Hf O O Hf Hf O Hf Hf O O Sc O Sc O Mg O O Sc Sc Sc O O O O Sc O O Mg O", "tags": "0001110111010010110000111011001110100011000101001010110000100111100011111221121121211121112222111222211222222112111211222111222222121121121112211111111111111111111", "positions_angstrom": [[0.65, 7.372, 8.896], [7.923, 1.244, 9.124], [8.606, 9.774, 6.112], [2.977, 3.324, 13.464], [7.536, 1.382, 12.56], [7.708, 6.845, 10.292], [7.054, 9.508, 6.554], [6.389, 7.387, 11.059], [8.432, 2.693, 9.44], [5.411, 6.498, 12.02], [3.577, 5.791, 7.486], [7.336, 8.36, 14.739], [9.646, 9.429, 8.419], [1.666, 3.479, 5.56], [8.944, 7.865, 10.393], [0.365, 2.667, 7.658], [0.42, 3.734, 12.976], [2.429, 7.016, 11.091], [6.63, 6.561, 7.29], [2.725, 1.775, 7.181], [2.504, 6.864, 6.887], [7.392, 6.573, 8.734], [4.39, 2.516, 13.52], [0.972, 1.167, 11.845], [8.027, 5.182, 12.682], [6.426, 0.661, 8.862], [5.852, 0.802, 10.373], [10.032, 7.321, 13.988], [10.016, 9.482, 6.851], [9.395, 3.806, 5.787], [9.893, 2.123, 10.159], [8.244, 5.543, 11.116], [4.269, 7.241, 12.89], [0.58, 0.2, 6.668], [7.345, 3.103, 10.576], [1.262, 1.297, 7.671], [8.175, 3.65, 8.1], [7.003, 2.709, 5.86], [8.298, 3.709, 13.18], [4.604, 5.53, 10.982], [0.353, 3.848, 6.511], [1.536, 0.612, 9.099], [5.041, 6.431, 7.578], [6.441, 5.627, 13.012], [3.737, 4.37, 6.741], [2.487, 7.367, 12.699], [5.783, 1.675, 6.17], [3.136, 2.977, 6.176], [9.062, 6.053, 13.599], [4.432, 2.27, 5.443], [7.256, 6.905, 15.476], [7.929, 3.869, 6.513], [3.047, 5.618, 10.51], [0.508, 0.822, 10.373], [6.676, 9.743, 8.127], [6.801, 7.912, 6.384], [5.627, 1.62, 7.804], [6.175, 0.134, 5.728], [5.289, 3.35, 14.601], [0.434, 5.36, 7.128], [0.163, 8.031, 6.434], [10.184, 8.508, 9.621], [0.192, 9.682, 10.662], [8.976, 8.535, 14.299], [6.37, 8.751, 13.568], [0.928, 6.899, 7.34], [2.892, 5.455, 8.918], [7.207, 5.324, 6.403], [6.509, 1.926, 11.442], [1.881, 4.262, 12.736], [2.216, 4.401, 11.158], [2.61, 8.949, 13.152], [11.159, 2.784, 17.539], [2.295, 0.295, 21.078], [11.04, 8.4, 23.088], [7.598, 6.705, 19.41], [7.654, 7.839, 17.555], [4.043, 1.711, 21.561], [4.364, 8.905, 15.724], [11.043, 1.46, 19.418], [7.544, 0.342, 23.032], [4.016, 1.393, 19.483], [11.041, 6.96, 21.564], [4.282, 9.461, 18.622], [7.355, 4.209, 19.074], [9.203, 5.121, 19.059], [5.791, 8.074, 21.274], [2.377, 1.492, 17.501], [2.329, 10.512, 18.887], [10.78, 6.784, 15.33], [5.792, 9.548, 22.663], [9.303, 5.546, 21.078], [4.042, 0.342, 23.034], [9.289, 8.072, 21.276], [4.021, 2.738, 17.914], [5.665, 1.563, 17.523], [9.993, 1.074, 17.192], [7.538, 8.4, 23.091], [5.792, 2.826, 21.271], [7.543, 5.591, 23.033], [5.792, 4.297, 22.661], [2.327, 5.308, 19.013], [11.024, 6.672, 19.458], [11.045, 5.591, 23.038], [4.042, 5.592, 23.036], [4.043, 8.402, 23.088], [9.303, 0.294, 21.078], [2.294, 5.544, 21.079], [11.044, 0.34, 23.036], [11.02, 7.932, 17.87], [11.115, 4.159, 19.076], [9.292, 2.823, 21.276], [11.014, 4.019, 15.825], [9.445, 9.062, 17.319], [2.154, 5.802, 13.441], [2.291, 8.073, 21.277], [7.52, 4.244, 15.757], [3.861, 7.846, 17.21], [4.04, 6.962, 21.563], [7.54, 6.962, 21.564], [2.292, 9.547, 22.663], [3.922, 6.694, 19.356], [9.232, 3.646, 17.567], [2.115, 9.067, 17.408], [5.797, 0.299, 21.078], [11.044, 3.15, 23.085], [9.292, 9.546, 22.663], [7.54, 3.152, 23.087], [2.295, 2.823, 21.274], [2.294, 4.296, 22.663], [9.404, 0.128, 18.911], [4.044, 3.151, 23.088], [7.41, 9.421, 18.811], [5.71, 5.459, 18.989], [7.541, 1.713, 21.562], [5.51, 4.159, 17.296], [9.251, 6.393, 17.45], [9.296, 4.296, 22.662], [5.849, 0.176, 18.983], [7.694, 1.451, 19.251], [7.298, 2.891, 17.356], [11.044, 1.71, 21.561], [5.793, 5.547, 21.077], [4.041, 4.128, 19.375], [9.334, 5.065, 15.783], [11.049, 7.81, 12.85], [2.082, 5.404, 15.67], [11.043, 9.4, 19.298], [0.849, 9.92, 12.895], [7.315, 9.366, 16.023], [10.095, 0.619, 14.023], [4.49, 9.462, 13.904], [9.025, 0.115, 15.655], [9.762, 2.135, 12.774], [4.282, 0.959, 13.857], [2.536, 4.031, 17.287], [2.041, 6.561, 17.372], [5.784, 6.969, 17.585], [5.742, 5.275, 15.472], [5.224, 2.667, 12.102], [7.819, 1.656, 15.798], [7.112, 2.599, 14.273], [3.958, 6.11, 15.771]]}, "run_times": ["melt and quench of 2 cells with the learned potential PET-MAD, 64 runs (163 atoms): 2,967 to 6,470 s each on 4 vCPUs (AMD EPYC, Intel Xeon).", "r²SCAN relaxation, 128 runs (163 atoms): 99 to 826 s each on 16 vCPUs (AMD EPYC, Intel Xeon).", "HSE06 single point, 4 runs (163 atoms): 669 to 952 s each on 16 vCPUs (Intel Xeon)."]}